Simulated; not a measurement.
{"fragment": "MoI4", "formula": "MoI4", "covered_by": "H*, 20 in the cell, or 14.8 a nm²", "face": "Mo₃Si(110)", "about": "Part of a network of reactions for the thermal atomic layer deposition of Mo3Si on itself. The slab was cut from the crystal at rev-vdW-DF2's lattice (a = 4.891 Å), and is 6.7 Å thick, with its lowest 44% of atoms held and Si outermost. In rev-vdW-DF2 it had the lowest surface energy of 15 endings of 5 low-index faces that aren't polar, each in its smallest cell, at chemical potentials midway between those of the film's equilibria with its two neighbouring solids. In rev-vdW-DF2's tests of this slab with Cl, CO and an adatom, a finer k-mesh than the energies' moved an energy of adsorption by up to 0.008 eV (0.5%), a wider cell (where the site was the same) by 0.005 eV (0.3%), and more held layers by 0.05 eV (3.1%), where the percentages are of those energies' mean size.", "method": "Plane-wave PAW DFT in our DFT code. rev-vdW-DF2 made the structures and vibrations, from starts that learned potentials proposed, and r²SCAN+rVV10, optB88-vdW and RPBE are single points on those structures. optB88-vdW is close kin to rev-vdW-DF2, so their agreement shows little. RPBE has no dispersion, so it binds large fragments too weakly, to the slab and to each other. A star marks what is adsorbed. Energies are electronic, with no zero-point energy unless they say so. PET-MAD ran with D3 dispersion. The slab is Mo48Si24, with its lowest 32 atoms held, in a cell of 1.35 nm² by 25 Å, with a dipole correction. Its k-mesh is 2×2 shifted for structures and 3×3 shifted for energies, which are extrapolated from a Gaussian smearing of 0.2 eV. Each energy had a search for lower electronic states. rev-vdW-DF2's also tested for a magnet, and the other methods have spin only where it found one. In a bond or a structure the slab's atoms are marked (s) and the layer's (l), and z is from the slab's highest atom under the layer alone. Atoms count as bonded within 1.22 times the sum of their covalent radii plus 0.1 Å, and hollows of different stacking aren't told apart. Wavenumbers are with the slab held still, so by the reduced mass the stretch of a bond to one of its atoms is too low, by up to about half where that atom is much the lighter. The layer is held still too, so the stretch of a heavy atom's bond to one of its light atoms can be several times too low. The layer's copies are spectators, and whatever the equation names is added to them. Every structure has that same count, which stay whole on the slab but are arranged anew, and its energy is taken against the layer alone, as its own search arranged it, which needn't be the lowest way. What is added can squeeze the spectators into the rest of a small cell, which can cost more than on a wide face at this coverage. Only a metal atom that is added, bare or in a complex, may bond to spectators, and not if one of its ligands is their like. Any other bond to one counts as another species, and so as another step. Whether such a layer would form, or last at a process's temperature, isn't tested here.", "the_layer_alone_in_rev-vdW-DF2": {"copies_by_their_bonds": {"H to 1 Mo": 8, "H to 3 Mo": 7, "H to 1 Si": 4, "H to 1 Mo and 1 Si": 1}}, "known_errors": ["Against 9 binding energies of H, O and small molecules on Ru, Rh and Ir, derived from measurements, the mean absolute error was 0.33 eV (29% of the mean size) in rev-vdW-DF2, 0.49 (43%) in r²SCAN+rVV10, 0.33 (29%) in optB88-vdW and 0.29 (25%) in RPBE. In rev-vdW-DF2, all of them were too strong. RPBE's error is mostly that of NH₃ and two alkanes, which it binds too weakly or not at all. In rev-vdW-DF2, 7 differences between them of over 0.2 eV (0.61 on average) were 25% off, and 100% had the right sign. So rev-vdW-DF2 missed our pass mark (0.2 eV and 25%, with differences under 50% off and 85% right in sign). Trends between faces are barely tested. No measured case had a halogen, a precursor or a large ligand, or was on Mo or a compound.", "In all 26 whole reactions that were checked against tabulated enthalpies (of metal halides, carbonyls and RuO₄), all four methods put the way from the gaseous precursor to the film too far uphill, by a mean 1.6 to 1.9 eV a molecule (47% to 57% of the mean size). Their spread doesn't show this error, and how it's shared among the steps is unknown.", "That check is of clean faces. Among spectators only two values were checked, water's binding among O on Ru and CO's barrier to burning among O on Rh (with 0.44 of a layer, against the measured 0.5), and the mean absolute error was 0.18 eV (20% of the mean size) in rev-vdW-DF2, 0.33 (37%) in r²SCAN+rVV10, 0.18 (21%) in optB88-vdW and 0.27 (30%) in RPBE. These are too few for a pass.", "A lower arrangement may exist. A fragment that is no step's reactant has seldom had such a start.", "Of 161 random states and tops on covered faces, a search twice as long from another seed found one lower by over 0.1 eV for 29 (18%), by 1.12 eV at most, and only a higher one for 25. It found one for 1 of the 2 that had none.", "In 14 random cases with no spin in the narrower cells, VASP's r²SCAN+rVV10 gave the saddles' heights over their two ends within 0.008 eV of this program's on average (1.0% of their mean size), and 0.04 eV at worst."], "search": "The learned potential PET-MAD relaxed 56 starts, and then 32 changes to the lowest. The starts brought the free molecule down onto the layer or into a hole in it, or took its poses from the clean face, so a lower form may lie behind a barrier. Some were set aside, as it broke up (2 starts). Another learned potential relaxed the lowest again. DFT relaxed 5 of the proposed structures.", "reaction": "MoI4(g) → MoI4*", "its_energy_eV": {"covered": {"rev-vdW-DF2": -3.31, "r²SCAN+rVV10": -3.33, "optB88-vdW": -3.06, "RPBE": -1.09, "range": "2.24 eV, 83% of their mean size (0.27 eV without RPBE)", "signs": "agree"}, "clean": {"rev-vdW-DF2": -4.06, "r²SCAN+rVV10": -3.8, "optB88-vdW": -3.94, "RPBE": -2.04}}, "rise_from_the_clean_face_eV": {"rev-vdW-DF2": 0.75, "r²SCAN+rVV10": 0.47, "optB88-vdW": 0.88, "RPBE": 0.95, "range": "0.48 eV, 63% of their mean size (0.41 eV without RPBE)", "signs": "agree"}, "entrance": "PET-MAD pressed the molecule through the layer onto the slab and lifted it off in several ways, and DFT relaxed only the highest point of the lowest one or two, with the height of its centre held and springs that keep its bonds from stretching far, which can raise it. A point whose layer then moved by over 0.8 Å is passed over, so the easiest way in may be lower. It lay 3.8 Å from the slab, and at -0.45 eV against the free molecule in rev-vdW-DF2. So no clear barrier over the gas was seen, but the potential may hide one further in. The layer moved by up to 0.5 Å in that relaxation, so a point further in may lie higher.", "in_rev-vdW-DF2": {"bonded": "Mo to 1 Mo and 3 Si; I to 1 Si (×2); I to 1 Mo (×2)", "bonded_on_the_clean_face": "Mo to 1 Mo and 1 Si; I to 1 Si (×2); I to 1 Mo (×2)", "bonds_to_the_slab_Å": {"Mo1–Mo(s)": [2.38], "Mo1–Si(s)": [2.6, 3.14, 3.19], "I2–Si(s)": [2.85], "I3–Si(s)": [2.69], "I4–Mo(s)": [2.91], "I5–Mo(s)": [2.95]}, "own_bonds_Å": {"Mo1–I2": 2.83, "Mo1–I3": 2.88, "Mo1–I4": 2.84, "Mo1–I5": 2.82}, "bader_charge_e": -0.62, "bader_charges_e": {"Mo1": 0.67, "I2": -0.33, "I3": -0.33, "I4": -0.32, "I5": -0.32}, "work_function_eV": {"the_layer_alone": 5.22, "with_it": 4.84}, "to_the_nearest_spectators_Å": ["I2–H(l) 2.79", "I5–H(l) 2.96", "I5–H(l) 3.00"], "structure_Å": "Mo1 0.00 0.00 1.40; I2 2.56 0.53 2.48; I3 -0.47 2.68 2.37; I4 0.73 -2.67 2.03; I5 -2.72 -0.23 2.10; Mo(s) 0.40 0.57 -0.87; Si(s) -1.08 -1.61 -0.32; Si(s) 2.66 -0.36 -0.23; Si(s) -1.27 2.45 -0.19; Mo(s) 1.20 -2.54 -0.84; Mo(s) -2.70 0.31 -0.80; H(l) 3.82 -1.22 0.69; H(l) -3.90 -1.20 -0.43; H(l) -5.43 0.74 1.26"}, "doubts": ["Some of these results are doubtful; see the notes after them."], "notes_on_the_results": {"doubts": ["In rev-vdW-DF2 4 of 5 starts of MoI4* didn't stay as they were. The lowest of those bonded to a spectator, or changed or pushed off one, 0.52 eV below the given state, which may be short-lived.", "On PET-MAD 28 of 64 starts of MoI4* on the clean face broke up, so it may split as it lands. Its state is only the lowest that stayed whole."]}, "run_times": ["a search for a fragment's layers with the learned potential PET-MAD (104 atoms): 1,509 s on 16 vCPUs (AMD EPYC).", "anneals by molecular dynamics, and relaxations with a learned potential, and not DFT (92 atoms): 93 s on one shared H100.", "relaxations with a learned potential, and not DFT, 2 runs (92 to 97 atoms): 1 to 2 s each on one shared H100.", "rev-vdW-DF2 relaxation of a slab in our DFT code, 10 runs (92 to 97 atoms): 101 to 318 s each on 16 vCPUs (AMD EPYC, Intel Xeon).", "rev-vdW-DF2 single point on a slab in our DFT code, with a search for lower electronic states, 7 runs (92 to 97 atoms): 22 to 829 s each on 16 vCPUs (AMD EPYC, Intel Xeon).", "a search for a fragment's poses with the learned potential PET-MAD (77 atoms): 447 s on 16 vCPUs (AMD EPYC).", "a search for a fragment's poses among spectators with the learned potential PET-MAD (97 atoms): 888 s on 16 vCPUs (Intel Xeon).", "r²SCAN+rVV10 single point on a slab in our DFT code, with a search for lower electronic states, 4 runs (92 to 97 atoms): 167 to 686 s each on 16 vCPUs (AMD EPYC, Intel Xeon).", "optB88-vdW single point on a slab in our DFT code, with a search for lower electronic states, 4 runs (92 to 97 atoms): 59 to 394 s each on 16 vCPUs (AMD EPYC, Intel Xeon).", "RPBE single point on a slab in our DFT code, with a search for lower electronic states, 4 runs (92 to 97 atoms): 49 to 184 s each on 16 vCPUs (AMD EPYC, Intel Xeon).", "rev-vdW-DF2 force constants of an adsorbate by finite differences in our DFT code (97 atoms): 415 s on 16 vCPUs (AMD EPYC).", "rev-vdW-DF2 relaxation with a molecule's height held in our DFT code, with the learned potential PET-MAD choosing the steps, 2 runs (97 atoms): 223 to 1,198 s each on 16 vCPUs (AMD EPYC, Intel Xeon)."]}